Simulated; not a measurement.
{"formula": "BiCu2O4", "space_group": "I4_1/a", "property": "electric field gradients and quadrupole couplings", "method": {"name": "r²SCAN", "program": "dft", "known_error": "In our tests on 74 crystals, none a known magnet or with a U, 83 quadrupole couplings lay typically 10% from the measured ones, but small ones can be far off, and in four salts with nearly degenerate d orbitals Fe's Mössbauer splittings were mostly 1.6 to 3 times too large."}, "notes": ["The gradients are for atoms at rest. Vzz is the tensor's principal value of largest size. A coupling is the size of eQVzz/h, for the isotope's tabulated quadrupole moment Q (Stone, IAEA, INDC(NDS)-0833, 2021, and for Bi arXiv:2503.19488). The gradients are calculated with harder PAW data than usual, which can change the gradients at elements other than Bi by about a tenth.", "Spin–orbit coupling is left out, which can move the gradients at and beside Bi. In our tests it moved some heavy elements' by next to nothing, and Bi's in Bi₂Se₃ by over half.", "The remaining notes are on the crystal's structure and ground state.", "The ground state's two gaps alone don't show whether spin–orbit coupling has inverted the bands.", "r²SCAN can choose the wrong magnetic order, or give one to a crystal that really has none."], "caution": "The crystal's structure or ground state is in some doubt; see the notes after the results.", "structure": {"origin_choice": 2, "cell": {"a": 5.782, "c": 9.705}, "sites": [["Bi", "4a", 0, 0.25, 0.125], ["Cu", "8d", 0, 0, 0.5], ["O", "16f", 0.1434, 0.0293, 0.3254]], "relaxed_in": "r²SCAN", "starting_structure": "a calculated one, made by putting other elements into a structure from the Materials Project or the Crystallography Open Database and relaxing it with the learned potential PET-OMat"}, "values": {"sites": {"Bi": {"Vzz_1e21_V_per_m2": 2.49, "asymmetry": 0.54, "Vzz_axis": "at right angles to c", "isotope": "209Bi", "quadrupole_coupling_size_MHz": 25.5, "highest_NQR_line_MHz": 4.14}, "Cu": {"Vzz_1e21_V_per_m2": -9.14, "asymmetry": 0.1, "isotope": "63Cu", "quadrupole_coupling_size_MHz": 48.6, "highest_NQR_line_MHz": 24.3}, "O": {"Vzz_1e21_V_per_m2": 7.98, "asymmetry": 0.78, "isotope": "17O", "quadrupole_coupling_size_MHz": 4.94, "highest_NQR_line_MHz": 1.35}}}, "ground_state": {"method": "r²SCAN", "program": "dft", "energy_above_hull_meV_per_atom": 0, "magnetic_order": "antiferromagnetic"}, "notes_on_the_results": {"notes": ["By Löwdin's projections, Bi's p orbital along the axis of Vzz holds 0.53 electrons, and the two across it 0.53 each on average. These counts move charge from anions to cations, so they compare only between sites with like neighbours, and to about 0.03 electron. So small an imbalance says little about the gradient.", "The gradients are those of the magnetic state, whose order, uneven filling of the orbitals or slight distortion can give a site a gradient or an asymmetry that the structure's symmetry forbids. Where it makes a site's atoms differ, the largest is given. Vzz runs from −9.14 to −5.35 at Cu and from +7.34 to +7.98 at O. An NQR line leaves out the hyperfine field of that order, which would split it.", "The remaining notes are on the crystal's structure and ground state.", "In its magnetic order, a distortion strains the crystal by up to 1.6% and shifts atoms by up to 0.05 Å, which is averaged out in the structure that is given.", "Without a U, the gap in r²SCAN of a compound with moments on an open d shell can be several times too narrow."]}, "run_times": {"this_property": ["r²SCAN single point with electric field gradients (14 atoms, 245 k-points, spin-polarised, 800 eV cutoff): 1.8 min on 16 vCPUs (Intel Xeon).", "r²SCAN single point (14 atoms, 245 k-points, spin-polarised): 39 s on 16 vCPUs (AMD EPYC).", "Together these used 39 vCPU-minutes."]}}